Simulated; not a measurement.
{"formula": "Hf2PtAl3", "space_group": "R-3m", "property": "surface energy and work function", "of": {"face": "(0 0 0 1)", "terminations": ["3 Al, with Hf at 1.59 Å beneath it as cut", "Hf, with Pt at 0.52 Å beneath it as cut"]}, "method": {"name": "r²SCAN on a slab", "program": "dft", "known_error": "In our r²SCAN tests on four faces of Fe and Ni, work functions were 0.25 to 1.0 eV too low, and Fe's mean surface energy matched measurement; other magnets' are untested."}, "notes": ["The slab was started in the crystal's magnetic order, and no other was tried at the face.", "The surface stress is rough: in our test on one face of a metal, it went from 0.8 to 1.9 N/m with the mesh and the thickness.", "The cut breaks 37.5 Hf–Al (3.02 to 3.07 Å), 12.5 Pt–Al (2.59 Å) and 4.2 Hf–Hf (3.17 Å) bonds per nm², for the two new faces together.", "The slab's two sides differ, so its energy and stress are their means, and any pair of numbers is in the order of the terminations.", "The slab is bare and stoichiometric. A learned potential (PET-OMat) chose its cut and starting positions, from which r²SCAN relaxed it, with its middle held. A reconstruction may have been missed, and no other thickness was tried.", "The values leave out spin–orbit coupling."], "caution": "The crystal's structure or ground state is in some doubt; see the notes after the results.", "structure": {"cell": {"a": 5.267, "c": 12.598}, "sites": [["Hf", "6c", 0, 0, 0.3742], ["Pt", "3a", 0, 0, 0], ["Al", "9d", 0.5, 0, 0.5]], "relaxed_in": "r²SCAN", "starting_structure": "a calculated one, made by putting other elements into a structure from the Materials Project or the Crystallography Open Database and relaxing it with the learned potential PET-OMat", "slab": {"atoms": 24, "thickness_A": 16.8, "surface_cell": {"a": 5.27, "b": 5.27, "gamma": 120.0}}}, "values": {"mean_surface_energy_J_per_m2": 2.06, "work_function_eV": [4.56, 3.83], "mean_tensile_surface_stress_averaged_over_directions_N_per_m": 2.2, "outer_atoms_move_out_from_slab_middle_A": [{"Al": -0.07}, {"Hf": -0.15}]}, "ground_state": {"method": "r²SCAN", "program": "dft", "energy_above_hull_meV_per_atom": 9, "magnetic_order": "antiferromagnetic", "kind_of_order_is_decided_in_this_method": false}, "notes_on_the_results": {"notes": ["The remaining notes are on the crystal's structure and ground state.", "The crystal lies 9 meV per atom above another structure of this formula, one from our own calculations in space group Ama2.", "The magnetic order is undecided, since the lowest states are too close to rank with confidence. Only some starts reach its moments, and DFT often gives such a metal moments that the real one lacks, so this one's may not be real.", "Spin–orbit coupling takes the ground state's density of states at the Fermi level from 0.35 to 0.46 per eV per atom.", "Spin–orbit coupling takes the ground state's largest spin moment from 0.22 to 0.07 μB."]}, "run_times": {"this_property": ["The learned potential PET-OMat, first guess at the structure, which DFT may not use (12 atoms): 9 s on 4 vCPUs (AMD EPYC).", "The learned potential PET-OMat, screening and relaxations of candidate slabs, 4 runs (at most 96 atoms): from 47 s (1 face) to 3.7 min (12 faces) on 16 vCPUs (AMD EPYC), summing to 6.5 min.", "r²SCAN relaxation in a fixed cell, 4 runs (36 atoms, spin-polarised, cell with vacuum): from 81 s (28 k-points, 5 steps) to 8.9 min (28 k-points, 7 steps) on 16 vCPUs (AMD EPYC), summing to 16 min.", "r²SCAN relaxation in a fixed cell (24 atoms, 49 k-points, spin-polarised, cell with vacuum, 5 steps): 3.0 min on 4 vCPUs (AMD EPYC 9R45).", "r²SCAN single point, 4 runs (36 atoms, spin-polarised, cell with vacuum): from 3.1 min to 5.1 min (both of those: 66 k-points) on 16 vCPUs (AMD EPYC), summing to 16 min.", "r²SCAN single point, 4 runs (spin-polarised): from 3.2 min (12 atoms, 1,188 k-points) to 9.7 min (12 atoms, 1,232 k-points) on 4 vCPUs, summing to 22 min.", "Together these used 12 vCPU-hours.", "These runs were for 5 cuts of its faces together."]}}